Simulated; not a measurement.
{"formula": "CaNi2RhB", "space_group": "P4/mmm", "property": "optical response and colour of a metal", "method": {"name": "r²SCAN", "program": "dft", "known_error": "In our tests on 21 metals, its reflectance near 633 nm missed the measured one by 4 percentage points in the median, but by 19 to 28 in copper, TiN and AuAl₂, and in an earlier test by 38 in VN."}, "notes": ["The spectrum is that of independent particles, without local fields or spin–orbit coupling. The free electrons' damping isn't calculated, but taken as 0.1 eV. The transitions between bands are smeared by 0.1 eV, and their lifetimes, which would smooth peaks and dips, are left out.", "A reflectance is a flat surface's at normal incidence, and the colour is that of its mirror reflection in daylight. They and ε are means over polarisations. The film is free-standing and has that mean ε, and the sunlight is AM1.5G. The sphere is far smaller than the wavelength, and a value for a range is a mean over photon energy.", "The lowest plasmon is taken as the first energy at which ε₁ rises through zero with an ε₂ under 2, or under 5 if that zero is sharp. The strongest peak of energy loss can lie far higher. Over 8 eV ε₁ often grazes zero, so the plasmon can be many eV wide, and another zero could have counted. Its energy hasn't been tested against measurement."], "values": {"unscreened_plasma_energy_of_free_electrons_eV": 2.42, "least_unscreened_plasma_energy_over_polarisations_eV": 2.13, "polarisation_of_plasmon_and_onset": "along c", "lowest_plasmon_eV": 14.26, "interband_onset_eV": null, "reflectance_percent": {"450 nm": 52, "550 nm": 58, "633 nm": 66, "650 nm": 67}, "permittivity_at_633_nm": {"ε1": -10, "ε2": 22}, "interband_ε2": {"0.5 eV": 18, "0.75 eV": 29, "1 eV": 43, "1.25 eV": 50, "1.5 eV": 41, "2 eV": 20, "3 eV": 11, "5 eV": 4.2}, "plasmonic_quality_−ε1/ε2_at_633_nm": 0.48, "colour_CIELAB": {"L*": 81, "a*": 2, "b*": 7, "C*": 7}, "sunlight_absorbed_by_an_opaque_piece_percent": 40, "daylight_through_a_10_nm_film_percent": 25, "width_of_hyperbolic_range_eV": 0.0, "absorption_of_a_small_sphere_in_water_um2_per_um3": {"400 to 700 nm": 19, "700 to 1350 nm": 3.1}, "mean_interband_ε2_from_800_to_2500_nm": 38}, "structure": {"cell": {"a": 3.979, "c": 4.135}, "sites": [["Ca", "1a", 0, 0, 0], ["Ni", "2e", 0, 0.5, 0.5], ["Rh", "1c", 0.5, 0.5, 0], ["B", "1d", 0.5, 0.5, 0.5]], "relaxed_in": "r²SCAN", "starting_structure": "a calculated one from the Alexandria database"}, "ground_state": {"method": "r²SCAN", "program": "dft", "energy_above_hull_meV_per_atom": 73, "magnetic_order": "none"}, "notes_on_the_results": {"notes": ["The free electrons' plasma energy is 2.42 eV (2.1 across c and 2.9 along c). The plasmon is given for light polarised along c, where the crystal conducts best. That polarisation's ε₁ first rises through zero at 0.39 eV, but with an ε₂ of 18 that is too damped to count as a plasmon. The lowest zero that is sharp, or has little loss, is the plasmon at 14.26 eV.", "Up to 8 eV, the mean ε₂ of the transitions between bands has local peaks of 50 at 1.3 eV and 4.9 at 6.8 eV. For light polarised along c, the ε₂ of the transitions between bands is already over 1 at 0.3 eV, the lowest energy that is looked at, so no onset is given. A clear window, in which it stays under 1 just above the plasmon, is looked for only where the plasmon lies under 5 eV.", "Between 0.5 and 5 eV, a small sphere of it in water absorbs with its most prominent peak at 4.16 eV, where its cross-section for each volume is 77 μm² per μm³ and ε is −1.4 + 4.3i for the polarisation that absorbs most. The sphere's plasmon needs ε₁ near −3.5 and a small ε₂.", "From 4.38 eV to 5.67 eV, ε₁ is negative for one polarisation and positive for another, and that is the widest of several such stretches. But to count as hyperbolic it has to be larger in size than ε₂ in both, and no such range is 0.05 eV wide. Within that stretch it comes nearest at 5.11 eV, where ε is 1.2 + 3.8i across c and −1.4 + 4.6i along c."]}, "run_times": {"this_property": ["r²SCAN single point with independent-particle optics (5 atoms, 896 k-points, 448-point k-mesh for the optics, 77 bands, k·p interpolation between the k-points): 30 s on 4 vCPUs (AMD EPYC)."]}}